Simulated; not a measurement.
{"formula": "Sm2Mn3Sb4S12", "space_group": "P-1", "property": "relaxed structure and ground state", "method": {"name": "rev-vdW-DF2", "program": "VASP 6.6.1", "in_general": "The crystal is relaxed with density functional theory in VASP, a plane-wave PAW code, using rev-vdW-DF2, a nonlocal van der Waals functional, with spin. DFT starts from a learned potential's guess (PET-MAD or PET-OMat) where that lies near the starting structure, and from the starting structure too where the guess goes far. A few collinear magnetic orders are tried wherever a moment survives, and the relaxation keeps the starting symmetry unless such an order lowers it. All this is at 0 K, for perfectly ordered crystals, without zero-point energy, spin–orbit coupling or a Hubbard U. VASP gives the energies, forces and stresses, and our own optimiser moves the atoms and the cell, with the stress corrected for the finite cutoff.", "caveats": ["Sm's empty 4f level may really lie below the conduction band, and narrow the gap.", "Holding 4f in the core can leave false steps in formation energy against La and Lu, which keep it in the valence. We haven't measured them in rev-vdW-DF2. A frozen 4f shell overstates the lanthanides' contraction. In our r²SCAN tests against measured cells, insulators' volumes were typically 2% too large with Pr or Nd and 1 to 2% too small with Dy to Tm, against 0.5% too large with Y, La or Lu.", "This functional's exchange is a GGA's, which makes a magnetic insulator's gap far too narrow, or closes it. In our test rev-vdW-DF2 gave NiCl₂ 1.0 eV, where HSE06 gave 4.2.", "Our PAW files hold the 4f electrons of Sm in the core, as those of a trivalent ion, so its 4f moments and levels are left out unless a method treats that shell by name."]}, "notes": ["Sm is calculated as trivalent, with its 4f electrons held in the core, so their moment and levels are left out.", "This functional's exchange is a GGA's, which makes a magnetic insulator's gap far too narrow, or closes it. In our test rev-vdW-DF2 gave NiCl₂ 1.0 eV, where HSE06 gave 4.2."], "structure": {"cell": {"a": 3.86, "b": 10.083, "c": 11.97, "alpha": 93.09, "beta": 98.62, "gamma": 100.71}, "sites": [["Sm", "2i", 0.1118, 0.3429, 0.8619], ["Mn", "1a", 0, 0, 0], ["Mn", "2i", 0.242, 0.9924, 0.385], ["Sb", "2i", 0.2814, 0.7359, 0.8146], ["Sb", "2i", 0.4777, 0.3374, 0.5467], ["S", "2i", 0.0805, 0.476, 0.6509], ["S", "2i", 0.1352, 0.0788, 0.1983], ["S", "2i", 0.1803, 0.8625, 0.5476], ["S", "2i", 0.2681, 0.4429, 0.1023], ["S", "2i", 0.4179, 0.8209, 0.0239], ["S", "2i", 0.4755, 0.1957, 0.7109]], "relaxed_in": "rev-vdW-DF2", "starting_structure": "a measured one from the Crystallography Open Database", "before_relaxation": {"space_group": "C2/m", "cell": {"a": 19.878, "b": 3.903, "c": 14.875, "beta": 126.63}, "sites": [["Sm", "4i", 0.24, 0, 0.1333], ["Mn", "2a", 0, 0, 0], ["Mn", "4i", 0.1987, 0, 0.3779], ["Sb", "4i", 0.1056, 0, 0.551], ["Sb", "4i", 0.4627, 0, 0.1893], ["S", "4i", 0.0561, 0, 0.1966], ["S", "4i", 0.1702, 0, 0.8946], ["S", "4i", 0.2549, 0, 0.7081], ["S", "4i", 0.348, 0, 0.5503], ["S", "4i", 0.3959, 0, 0.9754], ["S", "4i", 0.4107, 0, 0.346]]}}, "values": {"volume_Å3_per_atom": 21.48, "density_g_per_cm3": 4.92, "formation_energy_eV_per_atom": -0.852, "band_gap_eV": 0.71, "least_direct_gap_eV": 0.88, "magnetic_order_without_4f_moments": "antiferromagnetic", "net_spin_moment_without_4f_moments_μB_per_formula_unit": 0.0, "largest_atomic_spin_moment_without_4f_moments_μB": 4.01}, "measured": ["The calculation began from the structure of COD 4316011 (Zhao et al., Inorganic Chemistry, 2010, doi:10.1021/ic9025206)."], "notes_on_the_results": {"notes": ["Relaxed Sm₂Mn₃Sb₄S₁₂: space group P-1, 21 atoms in the primitive cell, 21.48 Å³ per atom, 4.92 g/cm³", "The crystal began in space group C2/m with 21 atoms in the primitive cell, and lost some of that symmetry.", "Neighbours: Sm has 8 S at 2.87 to 2.95 Å. Mn1 has 6 S (2 at 2.41, 2 at 2.64 and 2 at 2.67 Å) [MnS₆ octahedron, uneven bonds, angles 86 to 94°]. Mn2 has 6 S (5 at 2.42 to 2.65 and 1 at 3.07 Å) [MnS₆ octahedron, uneven bonds, angles 81 to 101°]. Sb1 has 6 S at 2.55 to 3.09 Å [1 more S at 3.50 Å]. Sb2 has 5 S at 2.49 to 2.96 Å [1 more S at 3.54 Å]. S1 has 3 Sb (1 at 2.58, 1 at 2.65 and 1 at 3.09 Å) and 1 Sm at 2.92 Å. S2 has 2 Mn at 2.41 and 2.45 Å and 2 Sb at 2.68 Å. S3 has 3 Mn (1 at 2.42, 1 at 2.43 and 1 at 2.57 Å) and 2 Sb at 2.88 and 2.96 Å. S4 has 2 Sb at 2.85 Å and 3 Sm (2 at 2.87 and 1 at 2.93 Å). S5 has 1 Sb at 2.55 Å, 2 Mn at 2.64 and 2.67 Å and 2 Sm at 2.92 and 2.93 Å. S6 has 1 Sb at 2.49 Å, 2 Mn at 2.65 and 3.07 Å and 2 Sm at 2.92 and 2.95 Å. The shortest Mn–Mn distance is 3.13 Å, Sb–Sb 3.50 Å, Mn–Sb 3.77 Å, Sm–Sm 3.86 Å, Sm–Mn 3.89 Å and Sm–Sb 3.98 Å.", "Formation energy: −0.852 eV per atom, from rhombohedral Sm (space group R-3m), antiferromagnetic γ-Mn (space group I4/mmm, not its usual form), rhombohedral Sb (space group R-3m) and orthorhombic S₈ (space group Fddd).", "Holding 4f in the core can leave false steps in formation energy against La and Lu, which keep it in the valence. We haven't measured them in rev-vdW-DF2. A frozen 4f shell overstates the lanthanides' contraction. In our r²SCAN tests against measured cells, insulators' volumes were typically 2% too large with Pr or Nd and 1 to 2% too small with Dy to Tm, against 0.5% too large with Y, La or Lu. Sm's empty 4f level may really lie below the conduction band, and narrow the gap.", "Magnetism: antiferromagnetic, with no net moment. Spins are opposed in all of the Mn2–Mn2 pairs at 3.13 Å and in none at 3.56 Å. The spins form alternating (102) layers, 2.9 Å apart. The pairs that S bridges at over 140° are Mn–S–Mn at 4.57 Å (140°), all opposed. The moments within atomic spheres, whose radii are about 0.4 of each atom's shortest bond and so grow with it, are Mn1 ±4.01, Mn2 ±3.94 μB. Sm's 4f moment is left out, since its 4f electrons are held in the core.", "This is the lowest state found from 16 collinear starts. On one structure from earlier in the search, far from the final one, rougher runs with fewer k-points give the states these energies in meV per Mn, by the share of pairs that are opposed: this order (half of Mn2–Mn2 at 3.33 Å and all of Mn1–Mn2 at 4.56 Å), −100; half of Mn2–Mn2 at 3.33 Å and none of Mn1–Mn2 at 4.56 Å, −74; all of Mn2–Mn2 at 3.33 Å and half of Mn1–Mn2 at 4.56 Å, −73; parallel, 0. With each relaxed and with the full k-points, this state lies 82 meV per Mn below parallel spins. The list leaves out further states, from −40 up.", "Band gap (rev-vdW-DF2): 0.71 eV, indirect. The least direct gap is 0.88 eV. That is in the zone of the magnetic cell, which is twice as large as the crystal's primitive cell and folds its bands."]}, "run_times": {"this_calculation": ["The learned potential PET-OMat, first guess at the structure, which DFT may not use (21 atoms): 16 s on 4 vCPUs (AMD EPYC).", "VASP, rev-vdW-DF2 single point, 24 runs (spin-polarised): from 2.9 min (21 atoms, 12 k-points, light settings) to 33 min (42 atoms, 40 k-points, light settings) on 32 vCPUs, summing to 5.6 h.", "The learned potential PET-OMat, finite-difference Hessian to precondition DFT's relaxation, 3 runs: from 10 s (21 atoms) to 15 s (42 atoms) on 4 vCPUs, summing to 36 s.", "VASP, rev-vdW-DF2 relaxation, 3 runs (spin-polarised): from 13 min (21 atoms, 54 k-points, 3 steps) to 87 min (42 atoms, 12 k-points, 7 steps) on 32 vCPUs, summing to 2.0 h.", "VASP, rev-vdW-DF2 single point with band energies (42 atoms, 24 k-points, bands at 239 k-points, spin-polarised): 6.8 h on 32 vCPUs (Intel Xeon).", "Together these used 458 vCPU-hours."]}}